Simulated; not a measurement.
{"formula": "AcAgTeSe", "space_group": "R-3m", "property": "spin–orbit splittings at the band edges", "method": {"name": "r²SCAN with spin–orbit coupling", "program": "dft", "known_error": "In our tests on 11 semiconductors with no atom heavier than tellurium, r²SCAN's split-off energies were typically 5% under the measured ones (in Carrier and Wei, arXiv:cond-mat/0403409), while its gaps are usually too narrow, and its spin splittings have had only one test against measurement (Sakano et al., arXiv:1205.3005)."}, "notes": ["The bands, and so the gap, were made self-consistent with spin–orbit coupling, with no atom moved.", "The crystal has an inversion, which with time reversal keeps every level twofold, so no band's spins are split.", "Coordinates of k are in the reciprocal axes of the conventional cell.", "The remaining notes are on the crystal's structure and ground state.", "r²SCAN+rVV10 puts Cu's and Ag's filled d levels too high, so such a compound's gap is typically 0.6 to 1.1 eV too narrow, and can close.", "With spin–orbit coupling a gap in r²SCAN+rVV10 is usually too narrow, so it needn't be nearer the real one than the gap without."], "values": {"r²SCAN_gap_without_the_coupling_eV": 1.53, "r²SCAN_gap_with_the_coupling_eV": 1.35, "valence_top_at": "Γ", "conduction_bottom_at": "zone-boundary point k = (0, 0, 1.5)", "valence_spin_splitting_meV": 0, "valence_spin_splitting_coefficient_α_eV_Å": 0, "conduction_spin_splitting_meV": 0, "conduction_spin_splitting_coefficient_α_eV_Å": 0}, "structure": {"cell": {"a": 4.899, "c": 35.974}, "sites": [["Ag", "6c", 0, 0, 0.1972], ["Ac", "6c", 0, 0, 0.3913], ["Te", "6c", 0, 0, 0.1163], ["Se", "6c", 0, 0, 0.3028]], "relaxed_in": "r²SCAN+rVV10", "starting_structure": "a calculated one from the Alexandria database"}, "ground_state": {"method": "r²SCAN+rVV10", "program": "dft", "energy_above_hull_meV_per_atom": 59, "magnetic_order": "none"}, "notes_on_the_results": {"notes": ["Without the coupling, neither edge is a threefold level that lies clear of the other bands, so no split-off energy is given."]}, "run_times": {"this_property": ["r²SCAN single point, 2 runs (8 atoms): 5 s (49 k-points) and 10 s (200 k-points) on 4 vCPUs (AMD EPYC).", "r²SCAN single point with band energies, 2 runs (8 atoms, 49 k-points): 7 s (bands at 20 k-points) and 12 s (bands at 57 k-points) on 4 vCPUs (AMD EPYC).", "r²SCAN+SOC single point with band energies (8 atoms, 49 k-points, with a search for the band edges over many further k-points): 1.8 min on 16 vCPUs (Intel Xeon).", "Together these used 31 vCPU-minutes."]}}